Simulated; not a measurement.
{"formula": "V3Ni6Al", "space_group": "P2_1/m", "property": "relaxed structure and formation energy", "method": {"name": "r²SCAN", "program": "dft", "known_error": "On magnetic metals in our tests, it missed measured formation enthalpies by 0.08 eV per atom and volumes by 2% on average. Its competing phases and elements may have used any of our builds. Put on one zero, their energies agreed within 0.13 meV per atom in nine of ten, but about one magnetic run in fifty ended in another state."}, "notes": ["A learned potential took the relaxation's first steps, and DFT finished it. No distortion of lower symmetry was looked for, except any that an order of spins or orbitals brings, so the crystal may be unstable against one.", "The hull is built from a list of measured and predicted phases of these elements, in the same method. Most of those were relaxed by a learned potential and then loosely by DFT, which in a few left the potential's cell as it was.", "In our tests the cohesive energies of 22 transition metals missed by 0.4 eV per atom on average, and a compound carries its elements' errors in proportion.", "The states at the Fermi level are averaged over about 0.1 eV.", "A label such as V1 counts that element's sites, in the structure's order.", "The formation energy is relative to bcc V, ferromagnetic fcc Ni and fcc Al.", "Our list of phases has no other structure of this formula, so none was compared."], "caution": "Some of these results are doubtful; see the notes after them.", "structure": {"cell": {"a": 7.975, "b": 3.574, "c": 7.988, "beta": 89.97}, "sites": [["V", "2e", 0.0528, 0.25, 0.4012], ["V", "2e", 0.2526, 0.25, -0.0003], ["V", "2e", 0.8473, 0.25, 0.789], ["Ni", "2e", 0.1475, 0.25, 0.7065], ["Ni", "2e", 0.3601, 0.25, 0.3038], ["Ni", "2e", 0.5512, 0.25, 0.9018], ["Ni", "2e", 0.6558, 0.25, 0.1879], ["Ni", "2e", 0.7408, 0.25, 0.4906], ["Ni", "2e", 0.9522, 0.25, 0.0972], ["Al", "2e", 0.4426, 0.25, 0.6168]], "relaxed_in": "r²SCAN", "before_relaxation": {"source": "a calculated one from the Alexandria database", "space_group": "P2_1/m", "cell": {"a": 8.058, "b": 3.598, "c": 8.077, "beta": 90.09}, "sites": [["V", "2e", 0.0522, 0.25, 0.4003], ["V", "2e", 0.2523, 0.25, 0.0003], ["V", "2e", 0.8478, 0.25, 0.7881], ["Ni", "2e", 0.1466, 0.25, 0.7059], ["Ni", "2e", 0.3591, 0.25, 0.304], ["Ni", "2e", 0.552, 0.25, 0.9017], ["Ni", "2e", 0.6557, 0.25, 0.1883], ["Ni", "2e", 0.7415, 0.25, 0.4912], ["Ni", "2e", 0.9521, 0.25, 0.097], ["Al", "2e", 0.4423, 0.25, 0.6171]]}}, "values": {"formation_energy_eV_per_atom": -0.273, "energy_above_hull_meV_per_atom": 39, "cohesive_energy_eV_per_atom": 4.82, "band_gap_eV": 0.0, "states_at_fermi_level_per_eV_per_atom": 0.77, "unenhanced_sommerfeld_coefficient_mJ_per_K2_per_mol_of_atoms": 1.81, "density_g_per_cm3": 7.76, "volume_Å3_per_atom": 11.38, "magnetic_order": "antiferromagnetic", "kind_of_order_is_decided_in_this_method": true, "net_moment_μB_per_formula_unit": 0.0, "dimensions_of_bonding": 3, "is_polar": false, "nearest_neighbours_Å": {"Ni–Ni": 2.43, "Ni–Al": 2.44, "V–Ni": 2.44, "V–V": 2.48}, "neighbours": {"V1": "4 V (2 at 2.48 and 2 at 2.53 Å) and 8 Ni at 2.55 to 2.59 Å [cuboctahedron]", "V2": "10 Ni at 2.44 to 2.58 Å and 2 V at 2.58 Å [cuboctahedron]", "V3": "4 V (2 at 2.48 and 2 at 2.58 Å) and 8 Ni at 2.48 to 2.60 Å [cuboctahedron]", "Ni1": "1 Al at 2.46 Å, 5 V (1 at 2.48, 1 at 2.49 and 3 at 2.55 Å) and 6 Ni (2 at 2.51, 2 at 2.52 and 2 at 2.54 Å) [cuboctahedron]", "Ni2 and Ni5": "3 Al at 2.46 to 2.59 Å, 5 Ni at 2.51 to 2.56 Å and 4 V at 2.53 to 2.59 Å [cuboctahedron]", "Ni3": "7 Ni at 2.43 to 2.54 Å, 1 Al at 2.44 Å and 4 V (2 at 2.50, 1 at 2.51 and 1 at 2.53 Å) [cuboctahedron]", "Ni4": "8 Ni at 2.43 to 2.54 Å, 2 V at 2.44 Å and 2 Al at 2.50 Å [cuboctahedron]", "Ni6": "5 Ni (1 at 2.47, 2 at 2.49 and 2 at 2.51 Å) and 7 V at 2.52 to 2.60 Å [cuboctahedron]", "Al": "10 Ni at 2.44 to 2.59 Å and 2 Al at 2.74 Å [cuboctahedron]"}, "shortest_distances_of_other_pairs_Å": {"V–Al": 3.41}, "lowest_mixture_of_other_formulas": [{"formula": "VNi2", "space_group": "Immm", "share_of_atoms": 0.675, "formation_energy_eV_per_atom": -0.226, "structure_is_from": "the Materials Project"}, {"formula": "NiAl", "space_group": "Pm-3m", "share_of_atoms": 0.2, "formation_energy_eV_per_atom": -0.676, "structure_is_from": "the Materials Project"}, {"formula": "V3Ni2", "space_group": "P2/m", "share_of_atoms": 0.125, "formation_energy_eV_per_atom": -0.192, "structure_is_from": "the Materials Project"}], "energy_above_that_mixture_meV_per_atom": 39}, "notes_on_the_results": {"notes": ["The relaxed crystal is itself among the listed phases, one from Alexandria.", "DFT often gives a metal weak moments that the real one lacks, so this one's may not be real."]}, "run_times": {"relaxation_and_ground_state": ["The learned potential PET-OMat, first guess at the structure, which DFT may not use (20 atoms): 12 s on 4 vCPUs (AMD EPYC).", "r²SCAN single point, 12 runs: from 18 s (20 atoms, 168 k-points, light settings) to 6.9 min (40 atoms, 84 k-points, spin-polarised, light settings) on 4 vCPUs, summing to 27 min.", "r²SCAN single point, 3 runs (spin-polarised): from 4 s (40 atoms, 80 k-points, light settings) to 5 s (40 atoms, 90 k-points, light settings) on one H100 GPU, summing to 15 s.", "r²SCAN single point, 6 runs (spin-polarised): from 18 s (20 atoms, 160 k-points, light settings) to 5.2 min (80 atoms, 64 k-points, light settings) on 16 vCPUs (AMD EPYC), summing to 9.8 min.", "r²SCAN relaxation, 5 runs (spin-polarised): from 71 s (40 atoms, 96 k-points, 5 steps) to 1.7 min (20 atoms, 192 k-points, 6 steps) on 16 vCPUs (AMD EPYC), summing to 6.8 min.", "r²SCAN single point with band energies (40 atoms, 220 k-points, bands at 148 k-points, spin-polarised): 2.6 min on 16 vCPUs (AMD EPYC).", "Together these used 6.9 vCPU-hours and 15 s of an H100."]}}